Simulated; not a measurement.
{"step": "the O vacancy + H₂ → 2 H on its cations", "site": "a vacancy of O", "place": "0.3 Å into the orthorhombic Hf₀.₅Zr₀.₅O₂ from interface 1, orthorhombic Hf₀.₅Zr₀.₅O₂(100) under amorphous SiO₂", "stack": "orthorhombic Hf₀.₅Zr₀.₅O₂(100) on amorphous SiO₂", "series": ["the reactions of one O vacancy (at O233, a vacancy of O) in a stack of orthorhombic Hf₀.₅Zr₀.₅O₂(100) on amorphous SiO₂, by the reagent", "the step the O vacancy + H₂ → 2 H on its cations, at the O vacancy of amorphous SiO₂ in a stack of orthorhombic Hf₀.₅Zr₀.₅O₂(100) on amorphous SiO₂, by its depth at interface 1, orthorhombic Hf₀.₅Zr₀.₅O₂(100) under amorphous SiO₂", "the O vacancy + H₂ → 2 H on its cations, at the vacancy that O233 leaves in a stack of orthorhombic HfO₂(100) on amorphous SiO₂, and in stacks of the same bonding, by the share of Zr among Hf and Zr"], "model": "The clean cell has 261 atoms and is 11.3 × 11.3 Å in the plane. It repeats 13 Å of orthorhombic Hf₀.₅Zr₀.₅O₂ and 13 Å of amorphous SiO₂, with no vacuum. The periodic stack has 13 Å of orthorhombic Hf₀.₅Zr₀.₅O₂(100), at its own lattice, and 13 Å of amorphous SiO₂, with two abrupt interfaces and no hydrogen. The crystal's longest axis is normal to the interfaces, so it is polarised along them, and not across them. The glass was melted and quenched between the crystal's faces, with springs to keep the crystal whole, on the learned potential NEP89, and then annealed on the learned potential PET-MAD, while a restraint kept the layers from polarising along the normal. This one was chosen from 8 that r²SCAN relaxed, by their energies, gaps, built-in fields and odd coordinations. It was made with Hf, of which Zr then replaced half, in an ordered pattern. r²SCAN aged it by keeping whichever of 252 local disturbances lowered it, and relaxed its atoms and its period. It is one model of many possible local structures.", "method": "Plane-wave PAW DFT in our DFT code, with waves that fade out about a cutoff of 510 eV and end at 561, the one k-point (¼, ¼, ¼) and 0.01 eV of Gaussian smearing. A model of springs sketched routes for this step, with its possible partners and the sides from which they meet. PET-MAD and another learned potential followed those, and proposed 4 routes. The meta-GGA r²SCAN took a single point at each one's top, and relaxed the ends of each, with all atoms free in a fixed lattice. It ran a climbing-image nudged elastic band of five inner images on 3 of them, and the one with about the lowest top is given, with a preference for the named bonds and for low ends. The screened hybrid HSE06 then relaxed that route's ends and band again. The values in the double range-separated hybrid HISS are single points on HSE06's structures. The values in r²SCAN+rVV10 and the GGA RPBE are single points on r²SCAN's structures. The periodic images of each stage's fitted dipole are removed by this study's own model of layered dielectrics. Every functional's start, top and end were solved with a search for lower electronic states. This is one step at one site of one model, and another mechanism can be lower. The energies have no vibrations, tunnelling or temperature.", "known_errors": "Against 10 measured activation energies of H₂'s reaction with dangling bonds and of the H's loss, with zero-point terms, HSE06 was 0.35 eV off on average (16% of their size). That missed our marks, but beat predicting no change between like cases. The others' mean misses were: HISS 0.36 eV (17%), r²SCAN 0.39 eV (18%). At the Si and Ge of a channel, its barriers counted from H₂ in the gas were on average 0.33 eV too low (21%), and its energies to free an H atom 0.48 eV too high (18%). Some of the measured barriers count from H₂ dissolved in the oxide, which could move that first error by 0.1 eV (6%) either way. Those are all in Si, SiGe, SiC or SiO₂, and no other material's, passivant's or step's energy was checked. In 162 cases drawn at random, a wider search from another seed found a top over 0.1 eV lower in r²SCAN for 11, by up to 1.05 eV (65% of its barrier). In 124 cases, VASP's r²SCAN barrier on the same structures differed by 0.01 eV on average (0.9%). A site alone was relaxed once from the clean stack's structure, with no search for lower forms. ", "notes": ["In HSE06 and r²SCAN the step between the relaxed ends differs from its name, as Si169–H263 also forms.", "In r²SCAN another route's start, with the reactants placed otherwise, lies 0.36 eV under this one's, so the barrier from there is that much higher.", "The two paths differ in whether Hf46–H262 changes, so some of the functionals' spread may come from that."], "conventions": "The reaction energy is the end's less the start's. Each is this route's own local minimum, with the reactants or the products side by side, and their lowest form can lie well under it. Atoms keep their numbers in the clean stack, but for added ones and the site's own H, which follow those, and z runs across the layers. Each near atom is given in one periodic image, so a bond may cross the cell's edge. An IAO charge is an atom's charge in our DFT code's intrinsic atomic orbitals.", "bonds_in_HSE06": {"broken": ["H262–H263"], "formed": ["Zr44–H262", "Hf46–H263", "Si169–H262", "Si169–H263"]}, "barrier_eV": {"HSE06": 0.91, "HISS": 0.94, "r²SCAN": 0.89, "r²SCAN+rVV10": 0.89, "RPBE": 1.03}, "reverse_barrier_eV": {"HSE06": 1.72, "HISS": 1.84, "r²SCAN": 1.72, "r²SCAN+rVV10": 1.7, "RPBE": 1.66}, "reaction_energy_eV": {"HSE06": -0.81, "HISS": -0.89, "r²SCAN": -0.83, "r²SCAN+rVV10": -0.81, "RPBE": -0.63}, "eV over the neutral site alone and H₂ in the gas": {"start": {"HSE06": 0.56, "HISS": 0.5, "r²SCAN": 0.49, "r²SCAN+rVV10": 0.37, "RPBE": 0.91}, "top": {"HSE06": 1.47, "HISS": 1.45, "r²SCAN": 1.38, "r²SCAN+rVV10": 1.26, "RPBE": 1.94}, "end": {"HSE06": -0.25, "HISS": -0.39, "r²SCAN": -0.34, "r²SCAN+rVV10": -0.44, "RPBE": 0.28}}, "agreement_of_the_functionals": {"spread_of_the_barrier": "0.14 eV, or 15% of HSE06's barrier", "all_give_the_reaction_energy_one_sign": true}, "paths": {"HSE06": {"distance_along_it_angstrom": [0.0, 1.26, 2.37, 3.4, 4.48, 5.72, 6.86], "uncorrected_energy_eV": [0.0, 0.11, 0.91, 0.55, 0.05, -0.63, -0.81], "lengths_angstrom": {"Zr44–H262": [2.68, 2.3, 1.9, 1.88, 2.09, 2.04, 2.06], "Hf46–H263": [3.19, 3.09, 2.78, 2.33, 1.9, 1.98, 2.08], "Si169–H262": [2.62, 2.76, 2.55, 2.26, 1.57, 1.52, 1.53], "Si169–H263": [2.46, 2.23, 1.61, 1.48, 1.51, 1.56, 1.58], "H262–H263": [0.75, 0.76, 1.2, 1.96, 1.98, 2.02, 2.05]}}, "r²SCAN": {"distance_along_it_angstrom": [0.0, 1.02, 2.19, 3.15, 4.15, 5.46, 6.52], "uncorrected_energy_eV": [0.0, 0.07, 0.89, 0.56, 0.0, -0.71, -0.83], "lengths_angstrom": {"Zr44–H262": [2.65, 2.33, 1.91, 1.89, 2.11, 2.05, 2.06], "Hf46–H262": [3.84, 3.79, 3.6, 3.71, 3.39, 2.84, 2.47], "Hf46–H263": [3.16, 3.07, 2.72, 2.29, 1.9, 2.0, 2.08], "Si169–H262": [2.63, 2.77, 2.55, 2.3, 1.58, 1.53, 1.53], "Si169–H263": [2.47, 2.25, 1.6, 1.48, 1.51, 1.57, 1.58], "H262–H263": [0.74, 0.76, 1.23, 1.97, 1.97, 2.04, 2.05]}}}, "hydrogen's_vibrations_in_r²SCAN": {"moving_atoms_with_all_others_held": ["H262", "H263"], "harmonic_modes_per_cm": {"start": [382, 466, 586, 608, 682, 4336], "top": ["800i", 712, 1023, 1406, 1575, 1713], "end": [735, 942, 1149, 1461, 1749, 2006], "H₂ in the gas": [4437]}, "zero_point_energy_to_add_eV": {"barrier": {"H": -0.039, "D": -0.028}, "top_over_H₂_in_the_gas": {"H": 0.12, "D": 0.09}, "reverse_barrier": {"H": -0.1, "D": -0.071}, "reaction_energy": {"H": 0.061, "D": 0.043}}}, "rates": {"about": "Estimates as (kT/h) exp(−barrier/kT), with any zero-point term above, and with no entropy or tunnelling. They are for atoms that already lie as at that end, so the supply of a reactant isn't in them. A barrier under 0.15 eV has none, nor has a path with no top between its ends, or an end that is held or that lies over a dip. The isotope ratio is from the harmonic partition functions of the modes above. An error of 0.1 eV is a factor of 18 at 125 °C, and of 6 at 400 °C.", "forward at 125 °C": {"log10_per_second": {"HSE06": 1.9, "HISS": 1.5, "r²SCAN": 2.1, "r²SCAN+rVV10": 2.1, "RPBE": 0.4}, "spread_in_decades": 1.7, "rate_over_that_with_D_for_every_moving_H": 2.3}, "forward at 400 °C": {"log10_per_second": {"HSE06": 6.6, "HISS": 6.4, "r²SCAN": 6.8, "r²SCAN+rVV10": 6.8, "RPBE": 5.7}, "spread_in_decades": 1.1, "rate_over_that_with_D_for_every_moving_H": 2.1}, "reverse at 125 °C": {"log10_per_second": {"HSE06": -7.6, "HISS": -9.1, "r²SCAN": -7.6, "r²SCAN+rVV10": -7.3, "RPBE": -6.8}, "spread_in_decades": 2.3, "rate_over_that_with_D_for_every_moving_H": 2.4}, "reverse at 400 °C": {"log10_per_second": {"HSE06": 1.0, "HISS": 0.1, "r²SCAN": 1.0, "r²SCAN+rVV10": 1.2, "RPBE": 1.5}, "spread_in_decades": 1.4, "rate_over_that_with_D_for_every_moving_H": 1.8}}, "electrons_in_HSE06": {"gap of orthorhombic Hf₀.₅Zr₀.₅O₂, eV": 5.57, "start": {"iao_charges": {"H262": 0.02, "H263": 0.01, "Si169": 1.06, "Hf46": 1.43, "Zr44": 1.52}, "localised orbitals over the valence edge of orthorhombic Hf₀.₅Zr₀.₅O₂": [{"eV": 1.41, "spin": "both", "filling": 1.0, "largest_shares": {"Si169": 0.37, "Hf46": 0.1, "O214": 0.08, "O254": 0.07}}, {"eV": 5.63, "spin": "both", "filling": 0.0, "largest_shares": {"Zr44": 0.32, "Si169": 0.12, "Hf46": 0.11}}]}, "top": {"iao_charges": {"H262": -0.15, "H263": -0.05, "Si169": 1.43, "Hf46": 1.51, "Zr44": 1.33}, "localised orbitals over the valence edge of orthorhombic Hf₀.₅Zr₀.₅O₂": [{"eV": 1.84, "spin": "both", "filling": 1.0, "largest_shares": {"H262": 0.35, "H263": 0.13, "Zr44": 0.11, "Si169": 0.1}}]}, "end": {"iao_charges": {"H262": -0.22, "H263": -0.24, "Si169": 1.43, "Hf46": 1.47, "Zr44": 1.57}, "localised orbitals over the valence edge of orthorhombic Hf₀.₅Zr₀.₅O₂": [{"eV": 0.06, "spin": "both", "filling": 1.0, "largest_shares": {"H263": 0.19, "H262": 0.08, "O254": 0.06, "O135": 0.06}}, {"eV": 5.83, "spin": "both", "filling": 0.0, "largest_shares": {"Zr44": 0.2, "Zr41": 0.07, "Zr12": 0.04}}]}}, "ends_in_HSE06": {"start": [{"atom": "H262", "bonds_angstrom": {"H263": 0.746}}, {"atom": "H263", "bonds_angstrom": {"H262": 0.746}}, {"atom": "Si169", "bonds_angstrom": {"O254": 1.6, "O214": 1.649, "O242": 1.777, "Hf46": 2.984}, "bond_angles_degrees": [96.0, 101.1, 105.7, 108.2, 111.0, 133.1]}, {"atom": "Hf46", "bonds_angstrom": {"O243": 1.937, "O117": 2.023, "O121": 2.041, "O225": 2.093, "O103": 2.471, "O98": 2.533, "Si169": 2.984}}, {"atom": "Zr44", "bonds_angstrom": {"O250": 2.027, "O97": 2.039, "O126": 2.081, "O103": 2.133, "O119": 2.26, "O242": 2.325}}], "end": [{"atom": "H262", "bonds_angstrom": {"Si169": 1.532, "Zr44": 2.059}, "bond_angles_degrees": [113.3]}, {"atom": "H263", "bonds_angstrom": {"Si169": 1.583, "Hf46": 2.082}, "bond_angles_degrees": [117.1]}, {"atom": "Si169", "bonds_angstrom": {"H262": 1.532, "O254": 1.583, "H263": 1.583, "O214": 1.632, "O242": 1.856}}, {"atom": "Hf46", "bonds_angstrom": {"O243": 1.902, "O121": 2.036, "O117": 2.049, "H263": 2.082, "O225": 2.111, "O98": 2.347, "O103": 2.692}}, {"atom": "Zr44", "bonds_angstrom": {"O97": 2.02, "O250": 2.035, "H262": 2.059, "O126": 2.11, "O103": 2.116, "O119": 2.239, "O242": 2.302}}]}, "near_atoms_in_HSE06_angstrom": {"start": {"H263": [0.38, -0.9, 0.75], "H262": [0.99, -0.6, 1.06], "Si169": [-0.63, 1.29, 0.23], "Zr44": [1.45, 0.26, -1.43], "O225": [-1.14, -2.14, 0.07], "O242": [1.06, 1.84, 0.24], "O254": [-1.06, 1.18, 1.77], "O103": [-0.21, -0.09, -2.72], "Hf46": [-2.07, -0.84, -1.29], "O214": [-1.24, 2.65, -0.47], "O126": [1.44, -1.79, -1.79], "O235": [-0.48, -1.07, 3.08], "O250": [2.86, -0.3, -0.08], "O119": [0.83, 2.23, -2.36], "Si162": [-1.07, 0.42, 3.18], "O141": [2.08, 0.98, 2.49], "O229": [1.97, -2.84, 1.27], "O121": [-2.96, 0.92, -1.81], "Si154": [2.31, 2.14, 1.37], "Si177": [-1.79, -3.25, 1.08], "O117": [-1.43, -2.28, -2.55], "Hf50": [0.4, 3.91, -1.09], "O243": [-3.64, -1.54, -0.4], "O97": [2.73, 0.65, -2.97], "Hf40": [0.38, -1.81, -3.76], "Si175": [4.12, -0.79, 0.83], "Si176": [1.06, -3.74, 2.24], "O210": [-2.63, 0.28, 3.59], "Zr41": [-3.06, 2.99, -1.44], "O135": [-0.04, 4.56, 0.79], "O98": [-3.85, -1.37, -3.0], "O241": [-4.65, 2.55, 0.26], "Zr42": [-5.36, -1.68, -1.29]}, "top, those over 0.1 Å from the start": {"H263": [0.0, 0.0, 0.0], "H262": [1.02, -0.59, 0.24], "Si169": [-0.43, 1.51, 0.35], "O225": [-1.29, -1.78, 0.24], "O242": [1.17, 2.06, 0.3], "O254": [-1.03, 1.28, 1.79], "Hf46": [-2.23, -0.95, -1.35], "O126": [1.58, -1.77, -1.84], "O250": [3.24, 0.21, -0.27], "O141": [2.1, 1.13, 2.5], "O229": [1.9, -2.72, 1.2], "Si154": [2.41, 2.35, 1.47], "Si177": [-1.85, -3.06, 1.06], "O117": [-1.41, -2.39, -2.51], "O243": [-3.73, -1.76, -0.43], "Si175": [4.18, -0.64, 0.79], "Si176": [1.0, -3.61, 2.19]}, "end, those over 0.1 Å from the start": {"H263": [-2.05, 0.47, 0.29], "H262": [-0.14, -0.01, -0.29], "Si169": [-0.68, 1.26, 0.37], "O254": [-0.67, 1.3, 1.95], "Hf46": [-2.26, -0.9, -1.26], "O214": [-1.2, 2.51, -0.54], "O250": [2.69, -0.42, 0.01], "Si162": [-0.92, 0.44, 3.28], "O243": [-3.76, -1.64, -0.35], "O210": [-2.51, 0.35, 3.57]}}, "other_routes_in_r²SCAN": ["Its top lies 1.44 eV over the given one's, and in it Si169–H263 also forms.", "Its top lies 0.07 eV over the given one's, and in it Si169–H263 also forms."], "run_times": ["r²SCAN relaxation in our DFT code (261 atoms): 148 s on 16 vCPUs (AMD EPYC).", "r²SCAN single point with a search for lower states in our DFT code, 5 runs (260 to 262 atoms): 239 to 667 s each on 16 vCPUs (AMD EPYC).", "sketches of the reaction's routes from a model of springs: 8 s on 2 vCPUs (AMD EPYC).", "searches for saddles and their ends with a learned potential, and not DFT (262 atoms): 27 s on one shared H100.", "r²SCAN single point in our DFT code, 4 runs (262 atoms): 64 to 114 s each on 16 vCPUs (AMD EPYC, Intel Xeon).", "r²SCAN relaxation of a reaction's end in our DFT code, 9 runs (260 to 262 atoms): 124 to 344 s each on 16 vCPUs (AMD EPYC, Intel Xeon).", "search of the reaction's routes with the learned potential PET-MAD (262 atoms): 1,040 s on 16 vCPUs (Intel Xeon).", "r²SCAN elastic band in our DFT code, 3 runs (262 atoms): 1,111 to 4,574 s each on 16 vCPUs (AMD EPYC).", "HSE06 relaxation in our DFT code (261 atoms): 552 s on 16 vCPUs (AMD EPYC).", "HSE06 single point with a search for lower states in our DFT code (261 atoms): 51 s on one H200.", "HSE06 relaxation of a reaction's end in our DFT code, 2 runs (262 atoms): 20 to 24 s each on one H100.", "HSE06 elastic band in our DFT code (262 atoms): 183 s on one H100.", "HSE06 single point with a search for lower states in our DFT code, 3 runs (262 atoms): 1,648 to 4,032 s each on 32 vCPUs (AMD EPYC, Intel Xeon).", "HSE06 relaxation of a reaction's end in our DFT code (260 atoms): 1,918 s on 16 vCPUs (Intel Xeon).", "HSE06 single point with a search for lower states in our DFT code (260 atoms): 57 s on one H100.", "HISS single point with a search for lower states in our DFT code, 2 runs (262 atoms): 1,288 to 1,593 s each on 32 vCPUs (AMD EPYC).", "HISS single point with a search for lower states in our DFT code, 3 runs (260 to 262 atoms): 71 to 76 s each on one H100.", "RPBE single point with a search for lower states in our DFT code, 5 runs (260 to 262 atoms): 128 to 219 s each on 16 vCPUs (AMD EPYC, Intel Xeon).", "r²SCAN+rVV10 single point with a search for lower states in our DFT code, 5 runs (260 to 262 atoms): 225 to 561 s each on 16 vCPUs (AMD EPYC, Intel Xeon).", "r²SCAN displacements of hydrogen in our DFT code, 3 runs (262 atoms): 357 to 1,281 s each on 16 vCPUs (AMD EPYC, Intel Xeon)."]}